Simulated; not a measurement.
{"formula": "Y2MgZn4Al3", "space_group": "P-4m2", "property": "optical response and colour of a metal", "method": {"name": "r²SCAN", "program": "dft", "known_error": "In our tests on 21 metals, its reflectance near 633 nm missed the measured one by 4 percentage points in the median, but by 19 to 28 in copper, TiN and AuAl₂, and in an earlier test by 38 in VN."}, "notes": ["The spectrum is that of independent particles, without local fields or spin–orbit coupling. The free electrons' damping isn't calculated, but taken as 0.1 eV. The transitions between bands are smeared by 0.1 eV, and their lifetimes, which would smooth peaks and dips, are left out.", "A reflectance is a flat surface's at normal incidence, and the colour is that of its mirror reflection in daylight. They and ε are means over polarisations. The film is free-standing and has that mean ε, and the sunlight is AM1.5G. The sphere is far smaller than the wavelength, and a value for a range is a mean over photon energy. The dip is the lowest clear local minimum from 390 to 750 nm, and its place is only rough.", "The lowest plasmon is taken as the first energy at which ε₁ rises through zero with an ε₂ under 2, or under 5 if that zero is sharp. The strongest peak of energy loss can lie far higher. Over 8 eV ε₁ often grazes zero, so the plasmon can be many eV wide, and another zero could have counted. Its energy hasn't been tested against measurement."], "values": {"unscreened_plasma_energy_of_free_electrons_eV": 5.05, "least_unscreened_plasma_energy_over_polarisations_eV": 4.85, "polarisation_of_plasmon_and_onset": "none, as they are those of the mean ε", "lowest_plasmon_eV": 13.2, "interband_onset_eV": null, "reflectance_percent": {"450 nm": 52, "550 nm": 57, "633 nm": 58, "650 nm": 57}, "permittivity_at_633_nm": {"ε1": -0.05, "ε2": 26}, "dip_in_reflectance": {"wavelength_nm": 460, "reflectance_percent": 52}, "interband_ε2": {"0.5 eV": 44, "0.75 eV": 24, "1 eV": 20, "1.25 eV": 22, "1.5 eV": 23, "2 eV": 25, "3 eV": 17, "5 eV": 6.5}, "plasmonic_quality_−ε1/ε2_at_633_nm": 0.0, "colour_CIELAB": {"L*": 80, "a*": -1, "b*": 4, "C*": 4}, "sunlight_absorbed_by_an_opaque_piece_percent": 40, "daylight_through_a_10_nm_film_percent": 20, "width_of_hyperbolic_range_eV": 0.0, "absorption_of_a_small_sphere_in_water_um2_per_um3": {"400 to 700 nm": 14, "700 to 1350 nm": 5.9}, "mean_interband_ε2_from_800_to_2500_nm": 24}, "structure": {"cell": {"a": 4.179, "c": 10.842}, "sites": [["Y", "2g", 0, 0.5, 0.2607], ["Mg", "1a", 0, 0, 0], ["Zn", "1c", 0.5, 0.5, 0.5], ["Zn", "1d", 0, 0, 0.5], ["Zn", "2g", 0, 0.5, 0.8553], ["Al", "1b", 0.5, 0.5, 0], ["Al", "2g", 0, 0.5, 0.6328]], "relaxed_in": "r²SCAN", "starting_structure": "a calculated one from the Alexandria database"}, "ground_state": {"method": "r²SCAN", "program": "dft", "energy_above_hull_meV_per_atom": 40, "magnetic_order": "none"}, "notes_on_the_results": {"notes": ["The free electrons' plasma energy is 5.05 eV (5.1 across c and 4.8 along c). The mean ε₁ first rises through zero at 1.27 eV, but with an ε₂ of 23 that is too damped to count as a plasmon. The lowest zero that is sharp, or has little loss, is the plasmon at 13.20 eV.", "Up to 8 eV, the mean ε₂ of the transitions between bands has a local peak of 25 at 1.9 eV. It is already over 1 at 0.3 eV, the lowest energy that is looked at, so no onset is given. A clear window, in which it stays under 1 just above the plasmon, is looked for only where the plasmon lies under 5 eV.", "At 633 nm, by axis, ε is 0.63 + 28i across c and −1.4 + 21i along c. Depending on the polarisation, it reflects 59% across c and 55% along c, a contrast of 3 points by the unrounded values.", "The absorption of a small sphere of it in water has no strong, clear peak between 0.5 and 5 eV, but rises to 68 μm² per μm³ by 5 eV. The sphere's plasmon needs ε₁ near −3.5 and a small ε₂.", "From 1.50 eV to 1.97 eV, ε₁ is negative for one polarisation and positive for another, and that is the widest of several such stretches. But to count as hyperbolic it has to be larger in size than ε₂ in both, and no such range is 0.05 eV wide. Within that stretch it comes nearest at 1.80 eV, where ε is 5.2 + 26i across c and −2.5 + 22i along c."]}, "run_times": {"this_property": ["r²SCAN single point with independent-particle optics (10 atoms, 324 k-points, 162-point k-mesh for the optics, 112 bands, k·p interpolation between the k-points): 73 s on 4 vCPUs (AMD EPYC)."]}}